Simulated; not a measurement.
{"series": "A free film of ZrO2 with faces that come from the fluorite cube's {100}, 6 layers of cations thick, at its crystal's own lattice, with 1 × (3 O replaced by 2 N) on each face of the cell", "what_changes": "the phase and its face", "about": "These values are gathered from the members' own records, and the series may have further members that aren't given here. A pair of members is compared in the methods that have both. The methods disagree on it if two put it in opposite orders, each by more than any stated margin, and it's otherwise too close to tell if one is within that margin. Signs are counted likewise. A percentage is null where the mean size is within the margin. Agreement between methods doesn't show that they're right.", "quantities": [{"quantity": "the mean surface energy of its two faces, against free NH3 and H2O at 0 K, in J/m²", "methods_and_checks": ["Single points, in VASP unless another code is named, on r²SCAN+rVV10 structures that the learned potential PET-MAD searched, at 0 K with static nuclei. One-shot HSE06 is HSE06's energy and levels on r²SCAN+rVV10's orbitals, without self-consistency. It hasn't been checked against measurements. A search with twice the effort, from another seed, found a lower form, by over 0.02 J/m², in 3 of 34 films with an ending or moved ions that keep their phase. The largest gain was 0.09 J/m², or 8% of their mean surface energy. The records give the forms so found, but a film with no such start may have missed as much."], "members": [{"member": "antipolar orthorhombic (Pbca), (100)", "note": "The bare film that its change counts from is only metastable, 0.33 J/m² over one that has left the phase, in r²SCAN+rVV10.", "r²SCAN+rVV10": 5.139, "r²SCAN": 4.851, "PBEsol": 4.362, "LDA": 4.796, "one-shot HSE06": 4.444, "HSE06": 4.445}, {"member": "monoclinic (P2₁/c), (001)", "r²SCAN+rVV10": 5.082, "r²SCAN": 4.798, "PBEsol": 4.452, "LDA": 4.975, "one-shot HSE06": 4.44, "HSE06": 4.445}, {"member": "monoclinic (P2₁/c), (010)", "r²SCAN+rVV10": 5.155, "r²SCAN": 4.912, "PBEsol": 4.433, "LDA": 4.831, "one-shot HSE06": 4.547, "HSE06": 4.549}, {"member": "monoclinic (P2₁/c), (100)", "r²SCAN+rVV10": 4.87, "r²SCAN": 4.605, "PBEsol": 4.154, "LDA": 4.578, "one-shot HSE06": 4.237, "HSE06": 4.239}, {"member": "polar orthorhombic (Pca2₁), (001)", "note": "It has left its phase, as it was cut, and its middle fits the monoclinic (P2₁/c) crystal."}, {"member": "polar orthorhombic (Pca2₁), (010)", "note": "The bare film that its change counts from is only metastable, 0.37 J/m² over one that has left the phase, in r²SCAN+rVV10.", "r²SCAN+rVV10": 5.098, "r²SCAN": 4.819, "PBEsol": 4.331, "LDA": 4.762, "one-shot HSE06": 4.423, "HSE06": 4.425}, {"member": "polar orthorhombic (Pca2₁), (100)", "note": "The bare film that its change counts from is only metastable, 0.03 J/m² over one that has left the phase, in r²SCAN+rVV10.", "r²SCAN+rVV10": 5.143, "r²SCAN": 4.835, "PBEsol": 4.416, "LDA": 4.924, "one-shot HSE06": 4.409, "HSE06": 4.413}, {"member": "tetragonal (P4₂/nmc), (001)", "note": "A film that we count as having left this phase is 0.60 J/m² lower in r²SCAN+rVV10. Any faces with which it leaves its phase are passed over, so its faces needn't be those that it has at other thicknesses. The bare film that its change counts from is only metastable, 0.03 J/m² over one that has left the phase, in r²SCAN+rVV10.", "r²SCAN+rVV10": 5.615, "r²SCAN": 5.323, "PBEsol": 4.803, "LDA": 5.24, "one-shot HSE06": 4.889, "HSE06": 4.891}, {"member": "tetragonal (P4₂/nmc), (110)", "note": "A film that we count as having left this phase is 0.27 J/m² lower in r²SCAN+rVV10. Any faces with which it leaves its phase are passed over, so its faces needn't be those that it has at other thicknesses. The bare film that its change counts from is only metastable, 0.54 J/m² over one that has left the phase, in r²SCAN+rVV10.", "r²SCAN+rVV10": 5.158, "r²SCAN": 4.838, "PBEsol": 4.455, "LDA": 5.018, "one-shot HSE06": 4.439, "HSE06": 4.446}], "agreement": {"margin": 0.02, "all methods": {"on_each_member's_sign": {"agree": 8, "disagree": 0}, "on_each_pair's_order": {"agree": 14, "disagree": 7, "too_close_to_tell": 7}}, "r²SCAN against r²SCAN+rVV10": {"on_each_member's_sign": {"agree": 8, "disagree": 0}, "on_each_pair's_order": {"agree": 19, "disagree": 0, "too_close_to_tell": 9}, "mean_difference": -0.285, "mean_absolute_difference_as_percent_of_the_mean_size": 5.5, "mean_absolute_difference_in_changes_between_members_as_percent_of_their_mean_size": 13.8}, "PBEsol against r²SCAN+rVV10": {"on_each_member's_sign": {"agree": 8, "disagree": 0}, "on_each_pair's_order": {"agree": 17, "disagree": 2, "too_close_to_tell": 9}, "mean_difference": -0.732, "mean_absolute_difference_as_percent_of_the_mean_size": 14.2, "mean_absolute_difference_in_changes_between_members_as_percent_of_their_mean_size": 31.2}, "LDA against r²SCAN+rVV10": {"on_each_member's_sign": {"agree": 8, "disagree": 0}, "on_each_pair's_order": {"agree": 18, "disagree": 3, "too_close_to_tell": 7}, "mean_difference": -0.267, "mean_absolute_difference_as_percent_of_the_mean_size": 5.2, "mean_absolute_difference_in_changes_between_members_as_percent_of_their_mean_size": 56.7}, "one-shot HSE06 against r²SCAN+rVV10": {"on_each_member's_sign": {"agree": 8, "disagree": 0}, "on_each_pair's_order": {"agree": 16, "disagree": 1, "too_close_to_tell": 11}, "mean_difference": -0.679, "mean_absolute_difference_as_percent_of_the_mean_size": 13.2, "mean_absolute_difference_in_changes_between_members_as_percent_of_their_mean_size": 27.7}, "HSE06 against r²SCAN+rVV10": {"on_each_member's_sign": {"agree": 8, "disagree": 0}, "on_each_pair's_order": {"agree": 16, "disagree": 1, "too_close_to_tell": 11}, "mean_difference": -0.676, "mean_absolute_difference_as_percent_of_the_mean_size": 13.1, "mean_absolute_difference_in_changes_between_members_as_percent_of_their_mean_size": 27.4}}}, {"quantity": "the film's energy over the compound's usual crystal, against free NH3 and H2O at 0 K, in meV per cation", "methods_and_checks": ["Single points, in VASP unless another code is named, on r²SCAN+rVV10 structures that the learned potential PET-MAD searched, at 0 K with static nuclei. One-shot HSE06 is HSE06's energy and levels on r²SCAN+rVV10's orbitals, without self-consistency. It hasn't been checked against measurements. A search with twice the effort, from another seed, found a lower form, by over 0.02 J/m², in 3 of 34 films with an ending or moved ions that keep their phase. The largest gain was 0.09 J/m², or 8% of their mean surface energy. The records give the forms so found, but a film with no such start may have missed as much."], "members": [{"member": "antipolar orthorhombic (Pbca), (100)", "note": "The bare film that its change counts from is only metastable, 0.33 J/m² over one that has left the phase, in r²SCAN+rVV10.", "r²SCAN+rVV10": 1451.6, "r²SCAN": 1390.3, "PBEsol": 1255.4, "LDA": 1361.7, "one-shot HSE06": 1291.8, "HSE06": 1292.7}, {"member": "monoclinic (P2₁/c), (001)", "r²SCAN+rVV10": 1419.3, "r²SCAN": 1340.0, "PBEsol": 1243.5, "LDA": 1389.4, "one-shot HSE06": 1240.1, "HSE06": 1241.3}, {"member": "monoclinic (P2₁/c), (010)", "r²SCAN+rVV10": 1436.9, "r²SCAN": 1369.4, "PBEsol": 1235.8, "LDA": 1346.7, "one-shot HSE06": 1267.7, "HSE06": 1268.2}, {"member": "monoclinic (P2₁/c), (100)", "r²SCAN+rVV10": 1403.0, "r²SCAN": 1326.6, "PBEsol": 1196.5, "LDA": 1318.9, "one-shot HSE06": 1220.7, "HSE06": 1221.1}, {"member": "polar orthorhombic (Pca2₁), (001)", "note": "It has left its phase, as it was cut, and its middle fits the monoclinic (P2₁/c) crystal.", "r²SCAN+rVV10": 1463.1, "r²SCAN": 1388.7, "PBEsol": 1266.3, "LDA": 1396.6, "one-shot HSE06": 1281.1, "HSE06": 1281.6}, {"member": "polar orthorhombic (Pca2₁), (010)", "note": "The bare film that its change counts from is only metastable, 0.37 J/m² over one that has left the phase, in r²SCAN+rVV10.", "r²SCAN+rVV10": 1456.7, "r²SCAN": 1394.2, "PBEsol": 1260.3, "LDA": 1368.1, "one-shot HSE06": 1296.1, "HSE06": 1296.9}, {"member": "polar orthorhombic (Pca2₁), (100)", "note": "The bare film that its change counts from is only metastable, 0.03 J/m² over one that has left the phase, in r²SCAN+rVV10.", "r²SCAN+rVV10": 1411.8, "r²SCAN": 1344.6, "PBEsol": 1234.8, "LDA": 1358.5, "one-shot HSE06": 1242.9, "HSE06": 1244.3}, {"member": "tetragonal (P4₂/nmc), (001)", "note": "A film that we count as having left this phase is 0.60 J/m² lower in r²SCAN+rVV10. Any faces with which it leaves its phase are passed over, so its faces needn't be those that it has at other thicknesses. The bare film that its change counts from is only metastable, 0.03 J/m² over one that has left the phase, in r²SCAN+rVV10.", "r²SCAN+rVV10": 1570.5, "r²SCAN": 1510.9, "PBEsol": 1369.9, "LDA": 1463.4, "one-shot HSE06": 1410.9, "HSE06": 1410.3}, {"member": "tetragonal (P4₂/nmc), (110)", "note": "A film that we count as having left this phase is 0.27 J/m² lower in r²SCAN+rVV10. Any faces with which it leaves its phase are passed over, so its faces needn't be those that it has at other thicknesses. The bare film that its change counts from is only metastable, 0.54 J/m² over one that has left the phase, in r²SCAN+rVV10.", "r²SCAN+rVV10": 1480.3, "r²SCAN": 1411.1, "PBEsol": 1304.8, "LDA": 1435.6, "one-shot HSE06": 1318.2, "HSE06": 1318.8}], "agreement": {"margin": 3.0, "all methods": {"on_each_member's_sign": {"agree": 9, "disagree": 0}, "on_each_pair's_order": {"agree": 29, "disagree": 7}}, "r²SCAN against r²SCAN+rVV10": {"on_each_member's_sign": {"agree": 9, "disagree": 0}, "on_each_pair's_order": {"agree": 33, "disagree": 2, "too_close_to_tell": 1}, "mean_difference": -68.6, "mean_absolute_difference_as_percent_of_the_mean_size": 4.7, "mean_absolute_difference_in_changes_between_members_as_percent_of_their_mean_size": 15.3}, "PBEsol against r²SCAN+rVV10": {"on_each_member's_sign": {"agree": 9, "disagree": 0}, "on_each_pair's_order": {"agree": 34, "disagree": 1, "too_close_to_tell": 1}, "mean_difference": -192.0, "mean_absolute_difference_as_percent_of_the_mean_size": 13.2, "mean_absolute_difference_in_changes_between_members_as_percent_of_their_mean_size": 25.2}, "LDA against r²SCAN+rVV10": {"on_each_member's_sign": {"agree": 9, "disagree": 0}, "on_each_pair's_order": {"agree": 32, "disagree": 4}, "mean_difference": -72.7, "mean_absolute_difference_as_percent_of_the_mean_size": 5.0, "mean_absolute_difference_in_changes_between_members_as_percent_of_their_mean_size": 55.0}, "one-shot HSE06 against r²SCAN+rVV10": {"on_each_member's_sign": {"agree": 9, "disagree": 0}, "on_each_pair's_order": {"agree": 33, "disagree": 2, "too_close_to_tell": 1}, "mean_difference": -169.0, "mean_absolute_difference_as_percent_of_the_mean_size": 11.6, "mean_absolute_difference_in_changes_between_members_as_percent_of_their_mean_size": 20.5}, "HSE06 against r²SCAN+rVV10": {"on_each_member's_sign": {"agree": 9, "disagree": 0}, "on_each_pair's_order": {"agree": 33, "disagree": 2, "too_close_to_tell": 1}, "mean_difference": -169.0, "mean_absolute_difference_as_percent_of_the_mean_size": 11.6, "mean_absolute_difference_in_changes_between_members_as_percent_of_their_mean_size": 20.3}}}, {"quantity": "the film's gap, in eV", "methods_and_checks": ["Single points, in VASP unless another code is named, on r²SCAN+rVV10 structures that the learned potential PET-MAD searched, at 0 K with static nuclei. One-shot HSE06 is HSE06's energy and levels on r²SCAN+rVV10's orbitals, without self-consistency. The crystals' ionisation energies in HSE06, one-shot or self-consistent, against 9 from photoemission on oxides and GaN: 7% off on average (our mark is 10%), and 3 are too large in size; the changes between them are 71% off (mark 50%), and 24 of 27 go the right way. This missed our marks. A search with twice the effort, from another seed, found a lower form, by over 0.02 J/m², in 3 of 34 films with an ending or moved ions that keep their phase. The largest gain was 0.09 J/m², or 8% of their mean surface energy. The records give the forms so found, but a film with no such start may have missed as much. One-shot gaps are wider than self-consistent ones by 10% in TiO2, 32% in CeO2, and within 5% of them in our other compounds that had both."], "members": [{"member": "antipolar orthorhombic (Pbca), (100)", "note": "The bare film that its change counts from is only metastable, 0.33 J/m² over one that has left the phase, in r²SCAN+rVV10.", "r²SCAN+rVV10": 2.7, "one-shot HSE06": 3.51, "HSE06": 3.43}, {"member": "monoclinic (P2₁/c), (001)", "r²SCAN+rVV10": 3.24, "one-shot HSE06": 4.31, "HSE06": 4.23}, {"member": "monoclinic (P2₁/c), (010)", "r²SCAN+rVV10": 2.87, "one-shot HSE06": 3.7, "HSE06": 3.62}, {"member": "monoclinic (P2₁/c), (100)", "r²SCAN+rVV10": 3.02, "one-shot HSE06": 3.92, "HSE06": 3.84}, {"member": "polar orthorhombic (Pca2₁), (001)", "note": "It has left its phase, as it was cut, and its middle fits the monoclinic (P2₁/c) crystal.", "r²SCAN+rVV10": 2.59, "one-shot HSE06": 3.55, "HSE06": 3.43}, {"member": "polar orthorhombic (Pca2₁), (010)", "note": "The bare film that its change counts from is only metastable, 0.37 J/m² over one that has left the phase, in r²SCAN+rVV10.", "r²SCAN+rVV10": 2.7, "one-shot HSE06": 3.5, "HSE06": 3.43}, {"member": "polar orthorhombic (Pca2₁), (100)", "note": "The bare film that its change counts from is only metastable, 0.03 J/m² over one that has left the phase, in r²SCAN+rVV10.", "r²SCAN+rVV10": 3.16, "one-shot HSE06": 4.16, "HSE06": 4.1}, {"member": "tetragonal (P4₂/nmc), (001)", "note": "A film that we count as having left this phase is 0.60 J/m² lower in r²SCAN+rVV10. Any faces with which it leaves its phase are passed over, so its faces needn't be those that it has at other thicknesses. The bare film that its change counts from is only metastable, 0.03 J/m² over one that has left the phase, in r²SCAN+rVV10.", "r²SCAN+rVV10": 2.19, "one-shot HSE06": 3.01, "HSE06": 2.92}, {"member": "tetragonal (P4₂/nmc), (110)", "note": "A film that we count as having left this phase is 0.27 J/m² lower in r²SCAN+rVV10. Any faces with which it leaves its phase are passed over, so its faces needn't be those that it has at other thicknesses. The bare film that its change counts from is only metastable, 0.54 J/m² over one that has left the phase, in r²SCAN+rVV10.", "r²SCAN+rVV10": 3.1, "one-shot HSE06": 4.09, "HSE06": 4.01}], "agreement": {"margin": 0.05, "all methods": {"on_each_member's_sign": {"agree": 9, "disagree": 0}, "on_each_pair's_order": {"agree": 33, "disagree": 0, "too_close_to_tell": 3}}, "one-shot HSE06 against r²SCAN+rVV10": {"on_each_member's_sign": {"agree": 9, "disagree": 0}, "on_each_pair's_order": {"agree": 33, "disagree": 0, "too_close_to_tell": 3}, "mean_difference": 0.909, "mean_absolute_difference_as_percent_of_the_mean_size": 32.0, "mean_absolute_difference_in_changes_between_members_as_percent_of_their_mean_size": 30.2}, "HSE06 against r²SCAN+rVV10": {"on_each_member's_sign": {"agree": 9, "disagree": 0}, "on_each_pair's_order": {"agree": 33, "disagree": 0, "too_close_to_tell": 3}, "mean_difference": 0.827, "mean_absolute_difference_as_percent_of_the_mean_size": 29.1, "mean_absolute_difference_in_changes_between_members_as_percent_of_their_mean_size": 30.2}}}, {"quantity": "the crystal's ionisation energy through the film's faces, as their mean, in eV", "methods_and_checks": ["Single points, in VASP unless another code is named, on r²SCAN+rVV10 structures that the learned potential PET-MAD searched, at 0 K with static nuclei. One-shot HSE06 is HSE06's energy and levels on r²SCAN+rVV10's orbitals, without self-consistency. The crystals' ionisation energies in HSE06, one-shot or self-consistent, against 9 from photoemission on oxides and GaN: 7% off on average (our mark is 10%), and 3 are too large in size; the changes between them are 71% off (mark 50%), and 24 of 27 go the right way. This missed our marks. A search with twice the effort, from another seed, found a lower form, by over 0.02 J/m², in 3 of 34 films with an ending or moved ions that keep their phase. The largest gain was 0.09 J/m², or 8% of their mean surface energy. The records give the forms so found, but a film with no such start may have missed as much. One-shot gaps are wider than self-consistent ones by 10% in TiO2, 32% in CeO2, and within 5% of them in our other compounds that had both."], "members": [{"member": "antipolar orthorhombic (Pbca), (100)", "note": "The bare film that its change counts from is only metastable, 0.33 J/m² over one that has left the phase, in r²SCAN+rVV10.", "r²SCAN+rVV10": 6.13, "one-shot HSE06": 6.88, "HSE06": 6.73}, {"member": "monoclinic (P2₁/c), (001)", "r²SCAN+rVV10": 7.9, "one-shot HSE06": 8.63, "HSE06": 8.62}, {"member": "monoclinic (P2₁/c), (010)", "r²SCAN+rVV10": 6.13, "one-shot HSE06": 6.86, "HSE06": 6.7}, {"member": "monoclinic (P2₁/c), (100)", "r²SCAN+rVV10": 5.92, "one-shot HSE06": 6.66, "HSE06": 6.51}, {"member": "polar orthorhombic (Pca2₁), (001)", "note": "It has left its phase, as it was cut, and its middle fits the monoclinic (P2₁/c) crystal."}, {"member": "polar orthorhombic (Pca2₁), (010)", "note": "The bare film that its change counts from is only metastable, 0.37 J/m² over one that has left the phase, in r²SCAN+rVV10.", "r²SCAN+rVV10": 6.02, "one-shot HSE06": 6.77, "HSE06": 6.63}, {"member": "polar orthorhombic (Pca2₁), (100)", "note": "The bare film that its change counts from is only metastable, 0.03 J/m² over one that has left the phase, in r²SCAN+rVV10.", "r²SCAN+rVV10": 8.0, "one-shot HSE06": 8.75, "HSE06": 8.76}, {"member": "tetragonal (P4₂/nmc), (001)", "note": "A film that we count as having left this phase is 0.60 J/m² lower in r²SCAN+rVV10. Any faces with which it leaves its phase are passed over, so its faces needn't be those that it has at other thicknesses. The bare film that its change counts from is only metastable, 0.03 J/m² over one that has left the phase, in r²SCAN+rVV10.", "r²SCAN+rVV10": 6.14, "one-shot HSE06": 6.86, "HSE06": 6.7}, {"member": "tetragonal (P4₂/nmc), (110)", "note": "A film that we count as having left this phase is 0.27 J/m² lower in r²SCAN+rVV10. Any faces with which it leaves its phase are passed over, so its faces needn't be those that it has at other thicknesses. The bare film that its change counts from is only metastable, 0.54 J/m² over one that has left the phase, in r²SCAN+rVV10.", "r²SCAN+rVV10": 8.28, "one-shot HSE06": 9.0, "HSE06": 9.04}], "agreement": {"margin": 0.05, "all methods": {"on_each_member's_sign": {"agree": 8, "disagree": 0}, "on_each_pair's_order": {"agree": 25, "disagree": 0, "too_close_to_tell": 3}}, "one-shot HSE06 against r²SCAN+rVV10": {"on_each_member's_sign": {"agree": 8, "disagree": 0}, "on_each_pair's_order": {"agree": 25, "disagree": 0, "too_close_to_tell": 3}, "mean_difference": 0.736, "mean_absolute_difference_as_percent_of_the_mean_size": 10.8, "mean_absolute_difference_in_changes_between_members_as_percent_of_their_mean_size": 1.4}, "HSE06 against r²SCAN+rVV10": {"on_each_member's_sign": {"agree": 8, "disagree": 0}, "on_each_pair's_order": {"agree": 25, "disagree": 0, "too_close_to_tell": 3}, "mean_difference": 0.646, "mean_absolute_difference_as_percent_of_the_mean_size": 9.5, "mean_absolute_difference_in_changes_between_members_as_percent_of_their_mean_size": 8.7}}}, {"quantity": "the energy of the change from the bare film, against free NH3 and H2O at 0 K, in eV for each (3 O replaced by 2 N)", "methods_and_checks": ["Single points, in VASP unless another code is named, on r²SCAN+rVV10 structures that the learned potential PET-MAD searched, at 0 K with static nuclei. One-shot HSE06 is HSE06's energy and levels on r²SCAN+rVV10's orbitals, without self-consistency. It hasn't been checked against measurements. A search with twice the effort, from another seed, found a lower form, by over 0.02 J/m², in 3 of 34 films with an ending or moved ions that keep their phase. The largest gain was 0.09 J/m², or 8% of their mean surface energy. The records give the forms so found, but a film with no such start may have missed as much."], "members": [{"member": "antipolar orthorhombic (Pbca), (100)", "note": "The bare film that its change counts from is only metastable, 0.33 J/m² over one that has left the phase, in r²SCAN+rVV10.", "r²SCAN+rVV10": 5.046, "r²SCAN": 4.966, "PBEsol": 4.403, "LDA": 4.756, "one-shot HSE06": 4.492, "HSE06": 4.499}, {"member": "monoclinic (P2₁/c), (001)", "r²SCAN+rVV10": 5.457, "r²SCAN": 5.393, "PBEsol": 4.869, "LDA": 5.254, "one-shot HSE06": 4.968, "HSE06": 4.975}, {"member": "monoclinic (P2₁/c), (010)", "r²SCAN+rVV10": 5.942, "r²SCAN": 5.895, "PBEsol": 5.188, "LDA": 5.437, "one-shot HSE06": 5.44, "HSE06": 5.441}, {"member": "monoclinic (P2₁/c), (100)", "r²SCAN+rVV10": 5.046, "r²SCAN": 4.968, "PBEsol": 4.419, "LDA": 4.771, "one-shot HSE06": 4.513, "HSE06": 4.519}, {"member": "polar orthorhombic (Pca2₁), (010)", "note": "The bare film that its change counts from is only metastable, 0.37 J/m² over one that has left the phase, in r²SCAN+rVV10.", "r²SCAN+rVV10": 5.029, "r²SCAN": 4.949, "PBEsol": 4.388, "LDA": 4.74, "one-shot HSE06": 4.477, "HSE06": 4.485}, {"member": "polar orthorhombic (Pca2₁), (100)", "note": "The bare film that its change counts from is only metastable, 0.03 J/m² over one that has left the phase, in r²SCAN+rVV10.", "r²SCAN+rVV10": 5.426, "r²SCAN": 5.35, "PBEsol": 4.755, "LDA": 5.12, "one-shot HSE06": 4.878, "HSE06": 4.883}, {"member": "tetragonal (P4₂/nmc), (001)", "note": "A film that we count as having left this phase is 0.60 J/m² lower in r²SCAN+rVV10. Any faces with which it leaves its phase are passed over, so its faces needn't be those that it has at other thicknesses. The bare film that its change counts from is only metastable, 0.03 J/m² over one that has left the phase, in r²SCAN+rVV10.", "r²SCAN+rVV10": 6.398, "r²SCAN": 6.353, "PBEsol": 5.563, "LDA": 5.768, "one-shot HSE06": 5.838, "HSE06": 5.836}, {"member": "tetragonal (P4₂/nmc), (110)", "note": "A film that we count as having left this phase is 0.27 J/m² lower in r²SCAN+rVV10. Any faces with which it leaves its phase are passed over, so its faces needn't be those that it has at other thicknesses. The bare film that its change counts from is only metastable, 0.54 J/m² over one that has left the phase, in r²SCAN+rVV10.", "r²SCAN+rVV10": 4.988, "r²SCAN": 4.894, "PBEsol": 4.344, "LDA": 4.732, "one-shot HSE06": 4.382, "HSE06": 4.395}], "agreement": {"margin": 0.03, "all methods": {"on_each_member's_sign": {"agree": 8, "disagree": 0}, "on_each_pair's_order": {"agree": 23, "disagree": 0, "too_close_to_tell": 5}}, "r²SCAN against r²SCAN+rVV10": {"on_each_member's_sign": {"agree": 8, "disagree": 0}, "on_each_pair's_order": {"agree": 25, "disagree": 0, "too_close_to_tell": 3}, "mean_difference": -0.0705, "mean_absolute_difference_as_percent_of_the_mean_size": 1.3, "mean_absolute_difference_in_changes_between_members_as_percent_of_their_mean_size": 3.5}, "PBEsol against r²SCAN+rVV10": {"on_each_member's_sign": {"agree": 8, "disagree": 0}, "on_each_pair's_order": {"agree": 25, "disagree": 0, "too_close_to_tell": 3}, "mean_difference": -0.675, "mean_absolute_difference_as_percent_of_the_mean_size": 12.5, "mean_absolute_difference_in_changes_between_members_as_percent_of_their_mean_size": 15.3}, "LDA against r²SCAN+rVV10": {"on_each_member's_sign": {"agree": 8, "disagree": 0}, "on_each_pair's_order": {"agree": 23, "disagree": 0, "too_close_to_tell": 5}, "mean_difference": -0.344, "mean_absolute_difference_as_percent_of_the_mean_size": 6.4, "mean_absolute_difference_in_changes_between_members_as_percent_of_their_mean_size": 27.0}, "one-shot HSE06 against r²SCAN+rVV10": {"on_each_member's_sign": {"agree": 8, "disagree": 0}, "on_each_pair's_order": {"agree": 25, "disagree": 0, "too_close_to_tell": 3}, "mean_difference": -0.543, "mean_absolute_difference_as_percent_of_the_mean_size": 10.0, "mean_absolute_difference_in_changes_between_members_as_percent_of_their_mean_size": 7.3}, "HSE06 against r²SCAN+rVV10": {"on_each_member's_sign": {"agree": 8, "disagree": 0}, "on_each_pair's_order": {"agree": 25, "disagree": 0, "too_close_to_tell": 3}, "mean_difference": -0.537, "mean_absolute_difference_as_percent_of_the_mean_size": 9.9, "mean_absolute_difference_in_changes_between_members_as_percent_of_their_mean_size": 7.1}}}, {"quantity": "the mean surface stress, in N/m", "methods_and_checks": ["Single points, in VASP unless another code is named, on r²SCAN+rVV10 structures that the learned potential PET-MAD searched, at 0 K with static nuclei. One-shot HSE06 is HSE06's energy and levels on r²SCAN+rVV10's orbitals, without self-consistency. It hasn't been checked against measurements. A search with twice the effort, from another seed, found a lower form, by over 0.02 J/m², in 3 of 34 films with an ending or moved ions that keep their phase. The largest gain was 0.09 J/m², or 8% of their mean surface energy. The records give the forms so found, but a film with no such start may have missed as much."], "members": [{"member": "antipolar orthorhombic (Pbca), (100)", "note": "The bare film that its change counts from is only metastable, 0.33 J/m² over one that has left the phase, in r²SCAN+rVV10.", "r²SCAN+rVV10": -4.87}, {"member": "monoclinic (P2₁/c), (001)", "r²SCAN+rVV10": 2.33}, {"member": "monoclinic (P2₁/c), (010)", "r²SCAN+rVV10": -4.03}, {"member": "monoclinic (P2₁/c), (100)", "r²SCAN+rVV10": -2.91}, {"member": "polar orthorhombic (Pca2₁), (001)", "note": "It has left its phase, as it was cut, and its middle fits the monoclinic (P2₁/c) crystal."}, {"member": "polar orthorhombic (Pca2₁), (010)", "note": "The bare film that its change counts from is only metastable, 0.37 J/m² over one that has left the phase, in r²SCAN+rVV10.", "r²SCAN+rVV10": -4.54}, {"member": "polar orthorhombic (Pca2₁), (100)", "note": "The bare film that its change counts from is only metastable, 0.03 J/m² over one that has left the phase, in r²SCAN+rVV10.", "r²SCAN+rVV10": -2.14}, {"member": "tetragonal (P4₂/nmc), (001)", "note": "A film that we count as having left this phase is 0.60 J/m² lower in r²SCAN+rVV10. Any faces with which it leaves its phase are passed over, so its faces needn't be those that it has at other thicknesses. The bare film that its change counts from is only metastable, 0.03 J/m² over one that has left the phase, in r²SCAN+rVV10.", "r²SCAN+rVV10": -7.43}, {"member": "tetragonal (P4₂/nmc), (110)", "note": "A film that we count as having left this phase is 0.27 J/m² lower in r²SCAN+rVV10. Any faces with which it leaves its phase are passed over, so its faces needn't be those that it has at other thicknesses. The bare film that its change counts from is only metastable, 0.54 J/m² over one that has left the phase, in r²SCAN+rVV10.", "r²SCAN+rVV10": 0.91}]}, {"quantity": "the polar shift in the film's middle, as a percentage of the crystal's", "methods_and_checks": ["Single points, in VASP unless another code is named, on r²SCAN+rVV10 structures that the learned potential PET-MAD searched, at 0 K with static nuclei. One-shot HSE06 is HSE06's energy and levels on r²SCAN+rVV10's orbitals, without self-consistency. It hasn't been checked against measurements. A search with twice the effort, from another seed, found a lower form, by over 0.02 J/m², in 3 of 34 films with an ending or moved ions that keep their phase. The largest gain was 0.09 J/m², or 8% of their mean surface energy. The records give the forms so found, but a film with no such start may have missed as much."], "members": [{"member": "polar orthorhombic (Pca2₁), (001)", "note": "It has left its phase, as it was cut, and its middle fits the monoclinic (P2₁/c) crystal."}, {"member": "polar orthorhombic (Pca2₁), (010)", "note": "The bare film that its change counts from is only metastable, 0.37 J/m² over one that has left the phase, in r²SCAN+rVV10.", "r²SCAN+rVV10": 114.0}, {"member": "polar orthorhombic (Pca2₁), (100)", "note": "The bare film that its change counts from is only metastable, 0.03 J/m² over one that has left the phase, in r²SCAN+rVV10.", "r²SCAN+rVV10": 95.0}]}]}